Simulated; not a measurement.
{"formula": "Be2SnGeP4", "space_group": "I-4", "property": "point defect", "of": {"defect": "C on P's site"}, "method": {"name": "r²SCAN supercell at one k-point, searched from several starting structures in PBEsol, corrected for its size, and set against HSE06's band edges", "program": "VASP 6.6.1, with our DFT code for the band edges and the permittivity, and pydefect 0.10.1 for the correction", "known_error": "Twenty-four acceptors' levels were 0.26 eV from measured ones on average, and mostly too deep; formation energies were 0.5 eV off for Schottky and Frenkel pairs, nearly all in halides, and a like calculation of neutral oxygen vacancies was 0.8 eV off."}, "notes": ["Charges from +1 to −1 were calculated, in a supercell of 48 atoms whose images lie 9.9 Å apart. There, at one mean-value k-point, away from Γ, VASP relaxed seven defect structures with PBEsol, and then, with r²SCAN, the best at each charge that the defect held. A relaxation stops, often at its first step in the second functional, once it is predicted to gain under 4 meV more in the first or 8 meV in the second, and that gain is counted. One that runs out of steps may have up to 50 meV left. The size correction (after Kumagai and Oba) uses a static permittivity of 11.3 to 11.4 by axis.", "Only the nearest neighbours are listed, so longer bonds may be left out.", "The remaining notes are on the crystal's structure and ground state.", "The gap in r²SCAN is typically 20 to 30% too narrow, by our tests."], "caution": "Some of these results are doubtful; see the notes after them.", "values": {"host_band_gap_eV": 1.63, "stable_charges": [0, -1], "transition_levels": [{"charges": "0/-1", "above_valence_band_eV": 0.04, "below_conduction_band_eV": 1.59, "kind": "shallow acceptor"}], "formation_energy_with_fermi_level_at_valence_band_top_eV": {"0": 2.86, "-1": 2.9}, "formation_energy_with_fermi_level_in_mid_gap_eV": 2.09, "growth_for_these_energies": {"favours_the_defect": "most", "chemical_potentials_from_elements_at_0_K_eV": {"C": 0.0, "P": -0.38}, "in_equilibrium_with": ["the phases into which the crystal would decompose, in its place", "elemental C", "solid BeP₂ from the Materials Project", "solid Be₂C from the Materials Project"]}}, "structure": {"cell": {"a": 5.298, "c": 10.646}, "sites": [["Be", "2a", 0, 0, 0], ["Be", "2c", 0, 0.5, 0.25], ["Sn", "2b", 0, 0, 0.5], ["Ge", "2d", 0, 0.5, 0.75], ["P", "8g", 0.2121, 0.235, 0.1302]], "relaxed_in": "r²SCAN", "starting_structure": "a calculated one from the Open Quantum Materials Database"}, "ground_state": {"method": "r²SCAN", "program": "our DFT code", "energy_above_hull_meV_per_atom": 15, "magnetic_order": "none"}, "notes_on_the_results": {"notes": ["Aligned by the mean electrostatic potential, HSE06's valence-band top lies 0.29 eV below r²SCAN's, and its conduction-band bottom 0.16 eV above r²SCAN's, whose gap is 1.18 eV with the supercell's settings. These values leave out spin–orbit coupling, which narrows the ground state's gap by 0.03 eV. Unless it is said below, a deep level stays put while those edges move, so its depth changes by that edge's shift.", "The level (0/−1) is shallow: no deeper state of its hole was found by a search that began in PBEsol, and a hydrogen-like model with a calculated band mass of 0.39 free-electron masses binds it by roughly 0.041 eV.", "At a charge of −1, it has 2 Be at 1.86 Å, 1 Ge at 1.99 Å and 1 Sn at 2.18 Å, where P had 2 Be at 2.18 to 2.20 Å, 1 Ge at 2.35 Å and 1 Sn at 2.49 Å.", "These energies put the crystal 15 meV per atom above its competing phases of other formulas, which is within the functional's error, so it is taken as level with them, which narrows the chemical potentials' range or fixes them.", "With the Fermi level at the valence-band top, the formation energy is 3.66 eV at a charge of +1. By these runs that charge is never stable, and in a larger cell the defect may not keep it."]}, "run_times": {"this_property": ["Our DFT code, r²SCAN single point (8 atoms, 75 k-points): 8 s on 4 vCPUs (Intel Xeon Platinum 8259CL).", "Our DFT code, HSE06 single point with band energies, 2 runs (8 atoms, 5×5×5 k-mesh): 53 s (bands at 1 k-point) and 65 s (bands at 3 k-points) on 16 vCPUs (Intel Xeon).", "Our DFT code, r²SCAN single point with band energies (8 atoms, 128 k-points, bands at 4 k-points): 6 s on 4 vCPUs (AMD EPYC).", "Our DFT code, r²SCAN DFPT Γ-point phonons, permittivity and Born charges with their ground state (8 atoms, 144 k-points, further k-points of its own for the field's response): 26 s on 16 vCPUs (AMD EPYC).", "pydefect, finite-size charge corrections, 7 runs: 2 to 3 s each on 4 vCPUs (AMD EPYC), summing to 17 s.", "Its runs, timed or not, include those on the perfect crystal, and any on an element, but not those behind its hull of competing phases."]}}